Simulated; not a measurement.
{"formula": "SnBi2", "space_group": "C2/m", "property": "orbital make-up of the electronic states", "method": {"name": "r²SCAN+rVV10, with Löwdin's projections of the states", "program": "our DFT code", "known_error": "In our tests on 61 crystals, our DFT code and VASP agreed within 0.05 eV on a centre and 1 point on a share nine times in ten, but another choice of orbitals often changes a share by 10 to 60% of itself, and typically moves a centre by 0.1 eV, or by 0.3 for an early metal's d and 0.7 for a metal's p."}, "notes": ["Our DFT code projects the states on free atoms' orbitals, made orthogonal by Löwdin's method, and our own script averages over energy, so counts and shares are approximate.", "A shell's centre is the mean energy of the middle 80% of its filled states, over all its element's atoms, and its marks are the means around their 10% and 90% points. Its count includes its share of the bonds, so a formally empty shell has one too.", "Energies are from the Fermi level, and states are counted down to −17 eV. A shell may have gaps between its marks, so its centre is a mean and needn't be a level. Weight in a distant band can pull a mark far out, and the centre too.", "Densities of states are of both spins, and are converged to about 5%, except beside narrow peaks and in dips. Those at the Fermi level are averaged over about 0.1 eV, so beside a steep edge they take in its tail.", "The rest of the states lies in shells that aren't named, such as most elements' outer s, or in no orbital, as between the atoms.", "These states are calculated without spin–orbit coupling, which would split Bi 6p and Sn 5p."], "caution": "The crystal's structure or ground state is in some doubt; see the notes after the results.", "structure": {"cell": {"a": 13.481, "b": 4.464, "c": 6.351, "beta": 90.47}, "sites": [["Sn", "4i", 0.1675, 0, 0.2517], ["Bi", "4i", 0.1714, 0, 0.7474], ["Bi", "4i", 0.4946, 0, 0.7556]], "relaxed_in": "r²SCAN+rVV10", "starting_structure": "a calculated one from the Open Quantum Materials Database"}, "values": {"filled_shells": {"Sn 5s": {"electrons_per_atom": 1.6, "centre_eV": -6.86, "lower_mark_eV": -10.0, "upper_mark_eV": -2.7}, "Sn 5p": {"electrons_per_atom": 2.4, "centre_eV": -2.9, "lower_mark_eV": null, "upper_mark_eV": -0.6}, "Bi 6s": {"electrons_per_atom": 1.8, "centre_eV": -10.85, "lower_mark_eV": -12.5, "upper_mark_eV": -5.9}, "Bi 6p": {"electrons_per_atom": 3.1, "centre_eV": -2.73, "lower_mark_eV": -7.1, "upper_mark_eV": -0.6}}, "states_at_the_fermi_level_per_eV_per_atom": 0.5, "mean_states_per_eV_per_atom_in_ranges_from_the_fermi_level": {"−1.5 to 0 eV": 0.59, "−0.3 to 0 eV": 0.54, "0 to 0.3 eV": 0.49, "0 to 1.5 eV": 0.47}, "shares_at_the_fermi_level_percent": {"Bi 6p": 62, "Sn 5p": 25, "Sn 5s": 6, "Bi 6s": 5, "the rest": 2}, "states_at_the_fermi_level_per_eV_per_atom_of_its_element": {"Sn 5s": 0.083, "Sn 5p": 0.38, "Bi 6s": 0.038, "Bi 6p": 0.46}}, "ground_state": {"method": "r²SCAN+rVV10", "program": "our DFT code", "energy_above_hull_meV_per_atom": 74, "magnetic_order": "none"}, "notes_on_the_results": {"notes": ["Part of Sn 5p lies far down, among the s bands, which pull its lower mark down to −9.7 eV, so that isn't given as a value.", "Within 1.5 eV of the Fermi level the density of states, per eV and atom and averaged over about 0.1 eV, is highest (0.70) at −1.35 eV. Within 1.5 eV of the Fermi level it is lowest (0.43) at +1.20 eV.", "The remaining notes are on the crystal's structure and ground state.", "The crystal's relaxation moved far from the starting structure."]}, "run_times": {"this_property": ["Our DFT code, r²SCAN+rVV10 single point with density of states (6 atoms, 486 k-points, 2,816-point k-mesh for the density of states): 30 s on 16 vCPUs (AMD EPYC)."]}}